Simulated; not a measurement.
{"material": "Cu₁₀Sn₃ with Zn on 6 of 20 Cu sites and In on 2 of 6 Sn sites", "family": "alloyed compounds of solder joints and wire bonds", "design": {"compound": "Cu10Sn3", "pad_additive": "Zn", "pad_percent": 30, "solder_additive": "In", "solder_percent": 30}, "formula": "Cu7Zn3Sn2In", "started_from": "a measured structure of the plain compound (Brandon et al., Acta Crystallographica B 31, 774, 1975; Crystallography Open Database 2106488)", "space_group_of_that_start": "P6_3", "method": "r²SCAN, at 0 K, with the cell and atoms relaxed and without spin–orbit coupling", "check_against_measurements": {"summary": "For plain compounds the change of volume passed its check against diffraction, where differences between two missed by 1.6 percentage points (root mean square, 106 crystals), or 2.1 for those of Fe and Co (19). So did an additive's effect on it in alloys without Fe or Co, missing by 0.8 in 10 series. The heat was compared with calorimetry on 52 crystals, and on 11 additions, whose effects it missed by 3.7 kJ for each mole of atoms, against a bar of 2.5, and the energy above rivals is unchecked.", "properties": {"change of volume": {"bar": "missed, with an error in an additive's effect of 1.01 percentage points in alloys with Fe or Co, the only ones that missed, against a bar of 1 and 1.7 for predicting no change", "least_change_taken_as_resolved": "2.2 percentage points"}, "heat of reaction": {"bar": "missed, with an error in a change of 11 kJ for each mole of atoms, against a bar of 8 and 27 for predicting no change", "least_change_taken_as_resolved": "11.1 kJ/mol of atoms"}}}, "warnings": "The compound is in the lowest of the ordered structures that were tried, which isn't always the one that is known, and it may form only when hot or under pressure. Most measured compounds of Cu, Ni, Fe and Co give out more heat than is calculated, so a positive heat needn't mean that one doesn't form. The rivals are the elements and a list of binary compounds, calculated in the same way, with no solid solutions or ternary compounds. Phonons aren't tested.", "volume_change_on_forming_from_the_solid_elements_percent": -7.44, "heat_of_formation_kJ_per_mole_of_atoms": 0.11, "energy_above_its_rivals_kJ_per_mole_of_atoms": 7.31, "rivals_lowest_mixture_by_shares_of_the_atoms": {"Cu5Zn8": 0.111, "Cu7In3": 0.256, "CuSn": 0.308, "CuZn": 0.325}, "largest_move_of_an_atom_on_relaxing_angstrom": 0.24, "largest_strain_of_the_cells_shape_percent": 2.1, "passes_the_test_of_stability": true, "test_of_stability": "On relaxing, no atom moves by over 0.6 Å and the cell's shape strains by at most 12%. The crystal also lies at most 5 kJ for each mole of atoms above its rivals, or, if the compound without additives already lies above its own rivals, at most 5 kJ more than that.", "volume_cubic_angstrom_per_atom": 14.579, "density_g_per_cm3": 8.702, "structure_before_relaxing": {"cell_angstrom": [[7.4102, 0.0, 0.0], [0.0, 7.95, 0.0], [-3.7051, 0.0, 6.4174]], "symbols": ["Zn", "Zn", "Zn", "Zn", "Zn", "Zn", "Cu", "Cu", "Cu", "Cu", "Cu", "Cu", "Cu", "Cu", "Cu", "Cu", "Cu", "Cu", "Cu", "Cu", "In", "Sn", "Sn", "In", "Sn", "Sn"], "fractional_positions": [[0.0, 0.0, 0.0], [0.0, 0.5, 0.0], [0.33333, 0.9323, 0.66667], [0.66667, 0.4323, 0.33333], [0.33333, 0.596, 0.66667], [0.66667, 0.096, 0.33333], [0.33333, 0.2673, 0.66667], [0.66667, 0.7673, 0.33333], [0.0179, 0.4378, 0.3528], [0.6651, 0.9378, 0.0179], [0.6472, 0.4378, 0.6651], [0.9821, 0.9378, 0.6472], [0.3349, 0.4378, 0.9821], [0.3528, 0.9378, 0.3349], [0.035, 0.1054, 0.3574], [0.6776, 0.6054, 0.035], [0.6426, 0.1054, 0.6776], [0.965, 0.6054, 0.6426], [0.3224, 0.1054, 0.965], [0.3574, 0.6054, 0.3224], [0.02, 0.7723, 0.32], [0.7, 0.2723, 0.02], [0.68, 0.7723, 0.7], [0.98, 0.2723, 0.68], [0.3, 0.7723, 0.98], [0.32, 0.2723, 0.3]]}, "structure_after_relaxing": {"cell_angstrom": [[7.3511, 0.0, 0.0148], [0.0, 8.1237, 0.0], [-3.6628, 0.0, 6.3401]], "symbols": ["Zn", "Zn", "Zn", "Zn", "Zn", "Zn", "Cu", "Cu", "Cu", "Cu", "Cu", "Cu", "Cu", "Cu", "Cu", "Cu", "Cu", "Cu", "Cu", "Cu", "In", "Sn", "Sn", "In", "Sn", "Sn"], "fractional_positions": [[2e-05, 0.01862, 3e-05], [-2e-05, 0.51862, -3e-05], [0.33115, 0.96136, 0.66353], [0.66885, 0.46136, 0.33647], [0.33115, 0.57589, 0.6635], [0.66885, 0.07589, 0.3365], [0.33188, 0.26862, 0.66625], [0.66812, 0.76862, 0.33375], [0.0265, 0.43505, 0.35249], [0.673, 0.9342, 0.02692], [0.64749, 0.43344, 0.67459], [0.9735, 0.93505, 0.64751], [0.327, 0.4342, 0.97308], [0.35251, 0.93344, 0.32541], [0.0265, 0.10219, 0.35252], [0.67298, 0.60308, 0.0269], [0.64752, 0.10378, 0.67465], [0.9735, 0.60219, 0.64748], [0.32702, 0.10308, 0.9731], [0.35248, 0.60378, 0.32535], [0.02232, 0.76862, 0.3205], [0.69758, 0.26863, 0.02278], [0.6774, 0.76861, 0.69967], [0.97768, 0.26862, 0.6795], [0.30242, 0.76863, 0.97722], [0.3226, 0.26861, 0.30033]]}, "additives_sites": "One ordered arrangement, the lowest that the learned potential PET-MAD found on relaxing candidates. It also gave the starting volume.", "run_times": ["search of arrangements with the learned potential PET-MAD (26 atoms): 129 s on 16 vCPUs (AMD EPYC).", "r²SCAN relaxation of the cell, 2 runs (26 atoms): 444 to 1,121 s each on 16 vCPUs (AMD EPYC).", "r²SCAN bands in the DFT code (26 atoms): 129 s on 16 vCPUs (AMD EPYC)."]}